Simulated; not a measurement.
{"fragment": "TaF5", "formula": "TaF5", "covered_by": "Ta*, 27 in the cell, or 17.7 a nm²", "face": "TaSi₂(10-12)", "about": "Part of a network of reactions for the thermal atomic layer deposition of TaSi2 on itself. The slab was cut from the crystal at rev-vdW-DF2's lattice (a = 4.800, c = 6.586 Å), and is 7.6 Å thick, with its lowest 52% of atoms held and Si outermost. In rev-vdW-DF2 it had the lowest surface energy of 24 endings of 6 low-index faces that aren't polar, each in its smallest cell, at chemical potentials midway between those of the film's equilibria with its two neighbouring solids. In rev-vdW-DF2's tests of this slab with Cl, CO and an adatom, a finer k-mesh than the energies' moved an energy of adsorption by up to 0.009 eV (0.6%), a wider cell (where the site was the same) by 0.01 eV (0.7%), and more held layers by 0.06 eV (3.8%), where the percentages are of those energies' mean size.", "method": "Plane-wave PAW DFT in our DFT code. rev-vdW-DF2 made the structures and vibrations, from starts that learned potentials proposed, and r²SCAN+rVV10, optB88-vdW and RPBE are single points on those structures. optB88-vdW is close kin to rev-vdW-DF2, so their agreement shows little. RPBE has no dispersion, so it binds large fragments too weakly, to the slab and to each other. A star marks what is adsorbed. Energies are electronic, with no zero-point energy unless they say so. PET-MAD ran with D3 dispersion. The slab is Ta27Si60, with its lowest 45 atoms held, in a cell of 1.53 nm² by 27.5 Å, with a dipole correction. Its k-mesh is 2×2 shifted for structures and 3×3 shifted for energies, which are extrapolated from a Gaussian smearing of 0.2 eV. Each energy had a search for lower electronic states. rev-vdW-DF2's also tested for a magnet, and the other methods have spin only where it found one. In a bond or a structure the slab's atoms are marked (s) and the layer's (l), and z is from the slab's highest atom under the layer alone. Atoms count as bonded within 1.22 times the sum of their covalent radii plus 0.1 Å, and hollows of different stacking aren't told apart. Wavenumbers are with the slab held still, so by the reduced mass the stretch of a bond to one of its atoms is too low, by up to about half where that atom is much the lighter. The layer is held still too, so the stretch of a heavy atom's bond to one of its light atoms can be several times too low. The layer serves as the surface. Its atoms stay near their places in the lowest arrangement found in which all touch the slab, and none of the slab's moves by over about 1.8 Å. Each energy is taken against that layer alone. Whatever the equation names is added to the whole layer. Whether such a layer would form, or last at a process's temperature, isn't tested here.", "the_layer_alone_in_rev-vdW-DF2": {"copies_by_their_bonds": {"Ta to 1 Si": 9, "Ta to 3 Si and 1 Ta": 4, "Ta to 3 Si and 2 Ta": 3, "Ta to 2 Si and 1 Ta": 3, "Ta to 4 Si and 3 Ta": 3, "Ta to 5 Si and 2 Ta": 3, "Ta to 2 Si": 2}, "contacts_of_bonding_length_between_copies": {"Ta–Ta": 88}, "it_rebuilds_the_face": "It moves atoms of the slab by up to about 1.7 Å."}, "known_errors": ["Against 9 binding energies of H, O and small molecules on Ru, Rh and Ir, derived from measurements, the mean absolute error was 0.33 eV (29% of the mean size) in rev-vdW-DF2, 0.49 (43%) in r²SCAN+rVV10, 0.33 (29%) in optB88-vdW and 0.29 (25%) in RPBE. In rev-vdW-DF2, all of them were too strong. RPBE's error is mostly that of NH₃ and two alkanes, which it binds too weakly or not at all. In rev-vdW-DF2, 7 differences between them of over 0.2 eV (0.61 on average) were 25% off, and 100% had the right sign. So rev-vdW-DF2 missed our pass mark (0.2 eV and 25%, with differences under 50% off and 85% right in sign). Trends between faces are barely tested. No measured case had a halogen, a precursor or a large ligand, or was on Mo or a compound.", "In all 26 whole reactions that were checked against tabulated enthalpies (of metal halides, carbonyls and RuO₄), all four methods put the way from the gaseous precursor to the film too far uphill, by a mean 1.6 to 1.9 eV a molecule (47% to 57% of the mean size). Their spread doesn't show this error, and how it's shared among the steps is unknown.", "That check is of clean faces. Among spectators only two values were checked, water's binding among O on Ru and CO's barrier to burning among O on Rh (with 0.44 of a layer, against the measured 0.5), and the mean absolute error was 0.18 eV (20% of the mean size) in rev-vdW-DF2, 0.33 (37%) in r²SCAN+rVV10, 0.18 (21%) in optB88-vdW and 0.27 (30%) in RPBE. These are too few for a pass.", "A lower arrangement may exist. A fragment that is no step's reactant has seldom had such a start.", "Of 161 random states and tops on covered faces, a search twice as long from another seed found one lower by over 0.1 eV for 29 (18%), by 1.12 eV at most, and only a higher one for 25. It found one for 1 of the 2 that had none.", "In 14 random cases with no spin in the narrower cells, VASP's r²SCAN+rVV10 gave the saddles' heights over their two ends within 0.008 eV of this program's on average (1.0% of their mean size), and 0.04 eV at worst."], "search": "The learned potential PET-MAD relaxed 112 starts, and then 96 changes to the lowest. The starts brought the free molecule down onto the layer, and as that could bond its centre to the surface, 72 more were docked. Another learned potential relaxed the lowest again, with more starts. DFT relaxed 5 of the proposed structures.", "reaction": "TaF5(g) → TaF5*", "its_energy_eV": {"covered": {"r²SCAN+rVV10": -5.47, "optB88-vdW": -4.83, "RPBE": -3.52, "signs": "agree"}, "clean": {"rev-vdW-DF2": -0.72, "r²SCAN+rVV10": -0.92, "optB88-vdW": -0.85, "RPBE": 0.06}}, "rise_from_the_clean_face_eV": {"rev-vdW-DF2": -3.97, "r²SCAN+rVV10": -4.55, "optB88-vdW": -3.98, "RPBE": -3.58, "range": "0.97 eV, 24% of their mean size (0.58 eV without RPBE)", "signs": "agree"}, "in_rev-vdW-DF2": {"bonded": "Ta to 5 Ta; F to 1 Ta (×4)", "bonded_on_the_clean_face": "Ta to 1 Si; F to 1 Ta", "bonds_to_the_slab_Å": {"Ta1–Ta(l)": [2.68, 3.18, 3.23, 3.23, 3.25], "F3–Ta(l)": [2.03], "F4–Ta(l)": [2.09], "F5–Ta(l)": [2.09], "F6–Ta(l)": [2.02]}, "own_bonds_Å": {"Ta1–F2": 1.89, "Ta1–F3": 2.17, "Ta1–F4": 2.14, "Ta1–F5": 2.1, "Ta1–F6": 2.2}, "bader_charge_e": -1.77, "bader_charges_e": {"Ta1": 1.76, "F2": -0.65, "F3": -0.71, "F4": -0.73, "F5": -0.72, "F6": -0.71}, "work_function_eV": {"the_layer_alone": 4.36, "with_it": 4.61}, "wavenumbers_cm-1": "70 88 100 112 168 186 200 231 278 317 325 339 350 397 412 446 454 609", "structure_Å": "Ta1 0.00 0.00 3.84; F2 0.43 -1.71 4.52; F3 -1.88 -1.03 4.12; F4 -1.54 1.41 4.30; F5 0.89 1.89 4.08; F6 2.19 -0.20 3.73; Ta(l) 2.43 -0.59 1.77; Ta(l) -0.20 -0.05 1.17; Ta(l) 0.55 2.73 2.20; Ta(l) -2.07 1.88 2.33; Ta(l) -2.64 -0.95 2.24"}, "doubts": ["Some of these results are doubtful; see the notes after them."], "notes_on_the_results": {"doubts": ["In rev-vdW-DF2 1 of 5 starts of TaF5* didn't stay as they were. The lowest of those became TaF4* + F*, 0.84 eV below the given state, which may be short-lived."]}, "run_times": ["a search for a fragment's layers with the learned potential PET-MAD (117 atoms): 2,686 s on 16 vCPUs (AMD EPYC).", "anneals by molecular dynamics, and relaxations with a learned potential, and not DFT (114 atoms): 105 s on one shared H100.", "relaxations with a learned potential, and not DFT, 2 runs (114 to 120 atoms): 2 to 19 s each on one shared H100.", "rev-vdW-DF2 relaxation of a slab in our DFT code, 10 runs (114 to 120 atoms): 230 to 3,342 s each on 16 vCPUs (AMD EPYC, Intel Xeon).", "rev-vdW-DF2 single point on a slab in our DFT code, with a search for lower electronic states, 2 runs (114 atoms): 65 to 702 s each on 16 vCPUs (AMD EPYC).", "a search for a fragment's poses with the learned potential PET-MAD (120 atoms): 1,722 s on 16 vCPUs (Intel Xeon).", "a run of our DFT code that needed more memory, 2 runs (114 to 120 atoms): 266 to 891 s each on 16 vCPUs (AMD EPYC, Intel Xeon).", "rev-vdW-DF2 single point on a slab in our DFT code, with a search for lower electronic states, 2 runs (114 to 120 atoms): 350 to 380 s each on 32 vCPUs (AMD EPYC).", "r²SCAN+rVV10 single point on a slab in our DFT code, with a search for lower electronic states, 2 runs (114 to 120 atoms): 435 to 786 s each on 16 vCPUs (AMD EPYC, Intel Xeon).", "optB88-vdW single point on a slab in our DFT code, with a search for lower electronic states, 2 runs (114 to 120 atoms): 171 to 466 s each on 16 vCPUs (AMD EPYC, Intel Xeon).", "RPBE single point on a slab in our DFT code, with a search for lower electronic states, 2 runs (114 to 120 atoms): 139 to 189 s each on 16 vCPUs (AMD EPYC).", "rev-vdW-DF2 force constants of an adsorbate by finite differences in our DFT code (120 atoms): 1,049 s on 16 vCPUs (AMD EPYC)."]}